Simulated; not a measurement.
{"formula": "C12H10HgSe2", "space_group": "P2_1/c", "property": "refractive index and optical absorption", "method": {"name": "r²SCAN+rVV10 by independent particles, moved to HSE06's gap, without excitons, local fields, phonons or spin–orbit coupling", "program": "dft", "known_error": "In our tests on three crystals of molecules or rare-gas atoms the refractive index was 6 to 9% too high, partly because their relaxed cells are denser than the measured ones."}, "notes": ["Local fields, which are strong in a molecule or a molecular ion, would lower the index most along its bonds, and can halve the birefringence. If p, d or f levels of Hg form a band edge, spin–orbit coupling mixes them, which can brighten a weak or forbidden transition, though not one that parity forbids, and can shrink the spread between polarisations.", "The onsets rest on HSE06's gap, which is too narrow in such crystals, and leave out excitons, which lower a real edge and so take back much of that error, or reverse it. In our two tests, that gap lay 0.3 and 0.4 eV above the measured edge of absorption.", "Coordinates of k are in the reciprocal axes of the conventional cell.", "The remaining notes are on the crystal's structure and ground state.", "In a crystal of molecules, the gap in r²SCAN+rVV10 was typically 35 to 45% narrower than by G₀W₀ in our tests."], "values": {"refractive_index_at_long_wavelengths": 2.06, "electronic_permittivity": 4.26, "refractive_index_at_589_nm": 2.17, "refractive_index_at_589_nm_by_polarisation": {"at 13° from c": 2.06, "along b": 2.08, "at 26° from a": 2.35}, "birefringence_at_long_wavelengths": 0.241, "birefringence_at_589_nm": 0.294, "abbe_number": 13, "onset_of_direct_absorption_at_1_per_μm_eV": 3.22, "onset_above_band_gap_eV": 0.25, "onset_of_direct_absorption_at_10_per_μm_eV": 3.27, "direct_absorption_at_589_nm_per_μm": 0, "efficiency_of_an_ideal_solar_cell_0.5_μm_thick_by_direct_absorption_percent": 2.5}, "structure": {"cell": {"a": 14.666, "b": 5.512, "c": 7.261, "beta": 103.18}, "sites": [["Hg", "2a", 0, 0, 0], ["C", "4e", 0.2215, 0.0106, 0.3061], ["C", "4e", 0.2544, 0.6906, 0.7249], ["C", "4e", 0.2823, 0.1997, 0.3786], ["C", "4e", 0.3476, 0.7012, 0.7135], ["C", "4e", 0.376, 0.1851, 0.3699], ["C", "4e", 0.4088, 0.5143, 0.7873], ["H", "4e", 0.2074, 0.6611, 0.1716], ["H", "4e", 0.2572, 0.1442, 0.9431], ["H", "4e", 0.3717, 0.6429, 0.1469], ["H", "4e", 0.4231, 0.1687, 0.9292], ["H", "4e", 0.4819, 0.5247, 0.7812], ["Se", "4e", 0.0945, 0.0199, 0.3356]], "relaxed_in": "r²SCAN+rVV10", "starting_structure": "a measured one from the Crystallography Open Database"}, "ground_state": {"method": "r²SCAN+rVV10", "program": "dft", "energy_above_hull_meV_per_atom": 177, "magnetic_order": "none"}, "notes_on_the_results": {"notes": ["Every transition is moved up by 0.71 eV, which makes the least direct gap 3.21 eV, as in HSE06. The band gap in HSE06 is 2.97 eV, and without phonons nothing is absorbed between the two.", "The transition across r²SCAN+rVV10's least direct gap, at the zone-boundary point k = (0.5, 0, 0), is forbidden or nearly so: its Kane energy 2|p|²/m is under 0.01 eV. The first transition at that point whose mean Kane energy is 1 eV or more lies 0.68 eV higher. But absorption is strong just above that gap, so the transition across the least direct gap doesn't describe the edge.", "Some polarisation reaches 1 per μm at 3.21 eV, and at 3.30 eV all of them do, a spread of 0.10 eV. The first polarisation lies along b and the last at 49° from c, 90° apart.", "Up to 10 eV, the mean ε₂, smoothed by 0.1 eV, has peaks of 0.88 at 3.4 eV, 3.9 at 4.2 eV, 6.0 at 4.6 eV and 9.0 at 6.0 eV.", "Sunlight (AM1.5G) offers 2.0 mA/cm² above the band gap of 2.97 eV, of which a film 500 nm thick on a mirror, with no reflection at its front, absorbs 1.0 by direct transitions. With only the radiative loss of a perfect absorber with that gap, a film's efficiency would be 2.5%."]}, "run_times": {"this_property": ["HSE06 single point with band energies (50 atoms, 18 k-points, bands at 7 k-points): 54 s on 32 vCPUs (Intel Xeon).", "r²SCAN+rVV10 single point with independent-particle optics (50 atoms, 36 k-points, 18-point k-mesh for the optics, 241 bands, k·p interpolation between the k-points): 66 s on 16 vCPUs (Intel Xeon).", "r²SCAN+rVV10 single point with independent-particle optics (50 atoms, 36 k-points, 1 k-point for the optics, 67 empty bands): 29 s on 16 vCPUs (Intel Xeon).", "Together these used 54 vCPU-minutes."]}}